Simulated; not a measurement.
{"formula": "Zr2Pt2Cu2InAl", "space_group": "P-4m2", "property": "electric field gradients and quadrupole couplings", "method": {"name": "r²SCAN", "program": "dft", "known_error": "These runs use's own PAW data, which differ from the ground state's."}, "notes": ["The gradients are for atoms at rest. Vzz is the tensor's principal value of largest size. A coupling is the size of eQVzz/h, for the isotope's tabulated quadrupole moment Q (Stone, IAEA, INDC(NDS)-0833, 2021). A site's number counts its element's sites in the structure's order.", "Spin–orbit coupling is left out, which can move the gradients at and beside Pt and In. In our tests it moved some heavy elements' by next to nothing, and Bi's in Bi₂Se₃ by over half.", "We haven't compared a gradient at Pt with measurement, so the known error doesn't cover it."], "caution": "Some of these results are doubtful; see the notes after them.", "structure": {"cell": {"a": 4.534, "c": 6.446}, "sites": [["Zr", "1a", 0, 0, 0], ["Zr", "1c", 0.5, 0.5, 0.5], ["Pt", "2g", 0, 0.5, 0.267], ["Cu", "2g", 0, 0.5, 0.7323], ["In", "1b", 0.5, 0.5, 0], ["Al", "1d", 0, 0, 0.5]], "relaxed_in": "r²SCAN", "starting_structure": "a calculated one from the Open Quantum Materials Database"}, "values": {"sites": {"Zr1": {"Vzz_1e21_V_per_m2": -2.31, "asymmetry": 0.0, "isotope": "91Zr", "quadrupole_coupling_size_MHz": 9.84, "highest_NQR_line_MHz": 2.95}, "Zr2": {"Vzz_1e21_V_per_m2": 2.93, "asymmetry": 0.0, "isotope": "91Zr", "quadrupole_coupling_size_MHz": 12.5, "highest_NQR_line_MHz": 3.74}, "Pt": {"Vzz_1e21_V_per_m2": 6.33, "asymmetry": 0.69, "Vzz_axis": "at right angles to c"}, "Cu": {"Vzz_1e21_V_per_m2": 1.04, "asymmetry": 0.43, "isotope": "63Cu", "quadrupole_coupling_size_MHz": 5.55, "highest_NQR_line_MHz": 2.86}, "In": {"Vzz_1e21_V_per_m2": 0.52, "asymmetry": 0.0, "isotope": "115In", "quadrupole_coupling_size_MHz": 9.66, "highest_NQR_line_MHz": 1.61}, "Al": {"Vzz_1e21_V_per_m2": 0.1, "asymmetry": 0.0, "isotope": "27Al", "quadrupole_coupling_size_MHz": 0.35, "highest_NQR_line_MHz": 0.105}}}, "ground_state": {"method": "r²SCAN", "program": "dft", "energy_above_hull_meV_per_atom": 39, "magnetic_order": "none"}, "notes_on_the_results": {"notes": ["By Löwdin's projections in the DFT code, Pt's d orbitals hold 8.96 electrons, and dxy + dx²−y² − (dxz + dyz)/2 − dz² is 0.00, with z along the axis of Vzz. These counts move charge from anions to cations, so they compare only between sites with like neighbours, and to about 0.03 electron. A positive imbalance makes Vzz more positive, but uneven p orbitals, which aren't counted, often outweigh it.", "The gradient at Pt is what is left of large parts that cancel.", "At Zr1, Zr2, Cu, In and Al, a coarser mesh of k-points may change the gradient by up to a quarter, or by 0.04 × 10²¹ V/m² where it is small."]}, "run_times": {"this_property": ["r²SCAN single point with electric field gradients (8 atoms, 2,916 k-points): 2.5 min on 4 vCPUs (Intel Xeon).", "r²SCAN single point with electric field gradients on a coarser k-mesh as a check (8 atoms, 1,372 k-points): 88 s on 4 vCPUs (Intel Xeon).", "r²SCAN single point (8 atoms, 640 k-points): 33 s on 4 vCPUs (AMD EPYC).", "Together these used 18 vCPU-minutes."]}}